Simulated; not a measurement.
{"property": "formation energy and charge levels of a defect in a 2D semiconductor or insulator", "host": "monolayer SnS₂ (1T)", "formula": "SnS2", "defect": "In on a site of Sn beside N on a site of S", "symbol": "In_Sn–N_S", "series": ["Atoms on a site of Sn, beside N on a site of S, in monolayer SnS₂, with what is put in changing", "Monolayers with In on the site of a cation beside N on the site of an anion, with the host changing"], "method": "Plane-wave PAW DFT in our DFT code, on a free-standing monolayer that repeats only in its plane, with no symmetry and no vibrations. r²SCAN+rVV10 made 84 rough relaxations in a cell of 36 sites at one k-point, from different sites, remade bonds, random moves and net spins, and from the lowest neutral shapes among 120 relaxations in a learned potential. The search had no starts from the learned potential PET-MAD. In 3,051 other cases its starts gave a neutral form over 0.1 eV (4% of a typical gap) below the other first starts' in 1.0%, and such a form of another defect in 2.4%. That test covered only neutral states. r²SCAN+rVV10 relaxed the lowest few at each charge in the main cell of 108 sites at Γ, and HSE06, which has no dispersion here, relaxed the lowest few of those, and each charge's shape at the next. r²SCAN+rVV10 also tried HSE06's lowest. rev-vdW-DF2 relaxed only r²SCAN+rVV10's lowest, or failing that HSE06's. Each of these three functionals has its own lattice, which is held. Forces were brought under 0.025 eV/Å. The charges from −2 to +2 were tried. The screened hybrid is a single point on HSE06's structure. It is r²SCAN with a share of exact exchange that follows the sheet's calculated screening, from 13% at short range to 100% at long range. Spin–orbit coupling is only in the values that name it, which are single points with any moment along the normal. Each listed charge's lowest state in the main cell was tested by our DFT code's search for lower electronic states. A charged cell is corrected to a lone defect by our own form of the dielectric-slab correction (after Komsa and others, Phys. Rev. X 4, 031044), with r²SCAN+rVV10's static polarisabilities and the far atoms' potentials.", "lab_check_and_known_error": "This kind missed its lab check for levels, sites and ionisation energies, and passed it for the type of doping. The levels were measured by tunnelling in Mo and W dichalcogenides on substrates, while these sheets are free, and are themselves uncertain by 0.1 to 0.35 eV. With spin–orbit shifts added, HSE06's one-electron levels missed 21 measured depths by 0.30 eV on average (14% of the gap, against a mark of 10%), mostly by being shallower, and ordered 87% of clearly different pairs rightly. Its charge transition levels missed 12 by 0.29 eV (15%), the screened hybrid's by 0.27 (14%), and both ordered only 55% rightly. HSE06 had the measured type of doping in 24 of 26 cases, and the site, shape or spin in 10 of 14, some of them measured on thicker crystals, and two hosts' ionisation energies missed by 3% on average. Before doubtful measurements were set aside those were 25 of 29, 10 of 15 and, for three hosts, 6%. No formation energy was checked against a measurement. In r²SCAN+rVV10, and mostly in Mo and W dichalcogenides, a cell about twice as large moved formation energies and levels by 0.02 eV on average (under 1% of the mean energy or gap), though a shallow carrier's can move by 0.2. In that functional VASP repeated 49 formation energies to 0.02 eV on average (0.7% of their mean size), and 99 levels to under 0.01 eV (0.3% of the gap). In 59 cases from across this kind, a search with three times the starts found an HSE06 state that was over 0.1 eV lower (4% of a typical gap) at 10 of 195 charges, by up to 0.85 eV, though at none in a Mo or W dichalcogenide.", "definitions": "A defect counts as named while its guests stay near their sites and no other atom leaves its own by most of a bond. Other defects of the same atoms, such as swaps, weren't searched in full. Charge transition levels are thermodynamic, between the lowest shapes and spins found at each charge, and include the weakly screened energy of charging a sheet in vacuum. Of the band gaps, only the screened hybrid's and G₀W₀'s have that energy too, so a level just beyond another method's edge (a negative depth) can be inside a free sheet's gap. The screened hybrid's depths can be a few tenths of an eV too large, as its gap is mostly wider than G₀W₀'s and lacks spin–orbit coupling. A substrate or a dielectric would narrow the gap, and make donors and acceptors shallower. A carrier spreads over the cell if its mean weight on the outer half of the atoms is over 60% of that on all. A charge that is only such a carrier isn't counted, and a method that doesn't hold a charge has no value for its levels. A defect that is positive at mid-gap acts as a donor, and one that is negative as an acceptor, while a neutral one may still be a deep trap. There two charges are given where a level lies within 0.1 eV, and a neutral defect's spread carrier counts as given up. The screening length is 2π times the in-plane polarisability. One-electron levels are Kohn–Sham eigenvalues above that method's valence band, aligned by the far atoms with no charge correction. They're among the ten bands on either side of the last filled one, less those that spread over the cell. Without spin or spin–orbit coupling each holds two electrons. HSE06's solid reservoirs have r²SCAN+rVV10's cells, which are scaled to its own minimum unless they hold layers, chains or molecules. In a limit that is rich in one of the host's elements, the monolayer sets the other's, and no further compound is considered. A method in which the monolayer is unstable against its elements has no such limits. Heights count from the bent sheet, and nearest atoms are in Å from the defect's middle, with z along the normal. Moments are Hirshfeld's. A small v is a vacancy.", "notes": ["In HSE06 and r²SCAN+rVV10 neutral In_Sn–N_S is metastable, since the same atoms are lower as another defect, which is described at the end. No barrier between them was calculated, and no other neutral value is of that form.", "In_Sn–N_S(+2) is counted, in r²SCAN+rVV10 and the runs that start from it, with another shape. There: One S lies 0.33 Å beyond the sheet's outer plane of atoms, with 1 N at 1.64 Å, 1 S at 2.07 Å and 1 Sn at 2.68 Å. One In lies 0.19 Å along the normal and 0.27 Å sideways from a site of Sn, with 5 S at 2.48, 2.55 (×2), 2.58 and 2.61 Å. One N lies 0.35 Å inwards and 1.12 Å sideways from a site of S, with 1 S at 1.64 Å and 2 Sn at 2.18 and 2.24 Å. A site of S is empty, and around it Sn–Sn is 3.77, 3.83 and 4.08 Å, against 3.66 Å in the perfect sheet. Of the host's atoms, these have drawn apart: S–Sn from 2.57 to 3.26 Å. The sheet bends by 0.2 Å across the cell. The In and the N are 3.71 Å apart."], "host_values": {"lattice_constants_Å": {"HSE06": [3.66], "r²SCAN+rVV10": [3.655], "rev-vdW-DF2": [3.683]}, "bonds_in_HSE06_Å": {"Sn–S": [2.56]}, "band_gap_eV": {"HSE06": 2.52, "screened hybrid": 3.58, "r²SCAN+rVV10": 1.95, "rev-vdW-DF2": 1.48, "r²SCAN+rVV10 with spin–orbit coupling": 1.96, "G₀W₀ from r²SCAN, on HSE06's structure": 3.38}, "valence_band_from_the_vacuum_eV": {"HSE06": -7.44, "screened hybrid": -8.03, "r²SCAN+rVV10": -7.11, "rev-vdW-DF2": -6.95, "r²SCAN+rVV10 with spin–orbit coupling": -7.11}, "static_screening_length_in_r²SCAN+rVV10_Å": 46.2, "carriers_trapped_by_the_perfect_sheet": {"about": "In the same cells and methods, the sheet with no defect was searched for a pair of holes or of electrons that traps itself, from joined atoms and broken bonds, and in HSE06 for a single carrier, from a few distortions. A positive depth means that they are lower trapped than in the band, and a negative one that the state is metastable. No barrier to trapping was calculated, and none of this was checked against a measurement.", "states": [{"carriers": "two holes", "structure_in_HSE06": "Of the host's atoms, these have drawn together: S–S from 3.66 to 2.11 Å. Of the host's atoms, these have drawn apart: S–Sn from 2.56 to 3.73 Å and S–Sn from 2.56 to 3.74 Å. The sheet bends by 0.2 Å across the cell.", "transition": "(+2/0)", "above_the_valence_band_eV": {"HSE06": 0.08, "screened hybrid": 0.51, "r²SCAN+rVV10": -0.37}}]}, "formation_energy_eV_per_formula_unit": {"HSE06": -1.36, "r²SCAN+rVV10": -1.38, "rev-vdW-DF2": -1.11}}, "formation_energy_when_neutral_eV": {"caution": "Some of these results are doubtful; see the notes after them.", "from solid In (I4/mmm), N₂ gas, α-Sn and α-S": {"HSE06": 3.35, "r²SCAN+rVV10": 3.28, "rev-vdW-DF2": 2.99}, "on the two limits": "They are lower bounds, since a guest's own compounds with the host's elements may form first, which can raise them by several eV.", "Sn-rich, with In from solid In (I4/mmm) and N from N₂ gas": {"HSE06": 2.68, "r²SCAN+rVV10": 2.59, "rev-vdW-DF2": 2.43}, "S-rich, with In from solid In (I4/mmm) and N from N₂ gas": {"HSE06": 2.0, "r²SCAN+rVV10": 1.9, "rev-vdW-DF2": 1.88}, "notes_on_the_results": {"caution": ["At the charge 0 the same atoms were 0.6 eV lower as another defect, in HSE06, which isn't counted."]}}, "energy_to_part_it_into_its_two_neutral_defects_eV": {"HSE06": 0.78, "r²SCAN+rVV10": 0.31, "rev-vdW-DF2": 0.66}, "charge_with_the_Fermi_level_at_mid_gap": {"HSE06": "0", "screened hybrid": "0 or -1", "r²SCAN+rVV10": "0 or -1", "rev-vdW-DF2": "0"}, "charges_stable_within_the_gap": {"HSE06": [2, 1, 0, -1], "screened hybrid": [2, 1, 0, -1, -2]}, "charge_transition_levels": [{"transition": "(+2/+1)", "caution": "Some of these results are doubtful; see the notes after them.", "from_the_vacuum_eV": {"HSE06": -6.71, "screened hybrid": -6.93, "r²SCAN+rVV10": -6.96, "rev-vdW-DF2": -6.87, "r²SCAN+rVV10 with spin–orbit coupling": -6.96}, "above_the_valence_band_eV": {"HSE06": 0.73, "screened hybrid": 1.1, "r²SCAN+rVV10": 0.15, "rev-vdW-DF2": 0.08, "r²SCAN+rVV10 with spin–orbit coupling": 0.15}, "below_the_conduction_band_eV": {"HSE06": 1.79, "screened hybrid": 2.48, "r²SCAN+rVV10": 1.8, "rev-vdW-DF2": 1.41, "r²SCAN+rVV10 with spin–orbit coupling": 1.8}, "notes_on_the_results": {"caution": ["At the charge +2, r²SCAN+rVV10 has another shape or spin than HSE06, and rev-vdW-DF2 starts from that. At the charge +2 the same atoms were 0.4 eV lower as another defect, in r²SCAN+rVV10's rough search, which isn't counted. At the charge +1 the same atoms were 0.3 eV lower as another defect, in r²SCAN+rVV10's rough search, which isn't counted."]}}, {"transition": "(+1/0)", "caution": "Some of these results are doubtful; see the notes after them.", "from_the_vacuum_eV": {"HSE06": -6.5, "screened hybrid": -6.54, "r²SCAN+rVV10": -6.54, "rev-vdW-DF2": -6.63, "r²SCAN+rVV10 with spin–orbit coupling": -6.53}, "above_the_valence_band_eV": {"HSE06": 0.94, "screened hybrid": 1.49, "r²SCAN+rVV10": 0.58, "rev-vdW-DF2": 0.32, "r²SCAN+rVV10 with spin–orbit coupling": 0.58}, "below_the_conduction_band_eV": {"HSE06": 1.58, "screened hybrid": 2.1, "r²SCAN+rVV10": 1.38, "rev-vdW-DF2": 1.17, "r²SCAN+rVV10 with spin–orbit coupling": 1.38}, "notes_on_the_results": {"caution": ["At the charge +1 the same atoms were 0.3 eV lower as another defect, in r²SCAN+rVV10's rough search, which isn't counted. At the charge 0 the same atoms were 0.6 eV lower as another defect, in HSE06, which isn't counted."]}}, {"transition": "(0/-1)", "caution": "Some of these results are doubtful; see the notes after them.", "from_the_vacuum_eV": {"HSE06": -5.96, "screened hybrid": -6.28, "r²SCAN+rVV10": -6.2, "rev-vdW-DF2": -5.73, "r²SCAN+rVV10 with spin–orbit coupling": -6.2}, "above_the_valence_band_eV": {"HSE06": 1.48, "screened hybrid": 1.75, "r²SCAN+rVV10": 0.91, "rev-vdW-DF2": 1.21, "r²SCAN+rVV10 with spin–orbit coupling": 0.91}, "below_the_conduction_band_eV": {"HSE06": 1.05, "screened hybrid": 1.84, "r²SCAN+rVV10": 1.04, "rev-vdW-DF2": 0.27, "r²SCAN+rVV10 with spin–orbit coupling": 1.04}, "notes_on_the_results": {"caution": ["At the charge 0 the same atoms were 0.6 eV lower as another defect, in HSE06, which isn't counted."]}}, {"transition": "(-1/-2)", "from_the_vacuum_eV": {"HSE06": -4.84, "screened hybrid": -4.84, "r²SCAN+rVV10": -4.83, "rev-vdW-DF2": -5.04, "r²SCAN+rVV10 with spin–orbit coupling": -4.83}, "above_the_valence_band_eV": {"HSE06": 2.6, "screened hybrid": 3.19, "r²SCAN+rVV10": 2.28, "rev-vdW-DF2": 1.91, "r²SCAN+rVV10 with spin–orbit coupling": 2.28}, "below_the_conduction_band_eV": {"HSE06": -0.08, "screened hybrid": 0.4, "r²SCAN+rVV10": -0.33, "rev-vdW-DF2": -0.42, "r²SCAN+rVV10 with spin–orbit coupling": -0.33}}], "agreement_of_the_methods": "HSE06, r²SCAN+rVV10 and rev-vdW-DF2 agree on the sign of the formation energy from the elements, and span 0.36 eV, or 11% of the largest. HSE06, screened hybrid, r²SCAN+rVV10 and rev-vdW-DF2 agree on its charge at mid-gap, though a level lies close to there. From the vacuum, the 4 functionals' (+2/+1) levels span 0.25 eV, or 10% of HSE06's gap. From the vacuum, the 4 functionals' (+1/0) levels span 0.13 eV, or 5% of HSE06's gap. From the vacuum, the 4 functionals' (0/-1) levels span 0.55 eV, or 22% of HSE06's gap. From the vacuum, the 4 functionals' (-1/-2) levels span 0.21 eV, or 8% of HSE06's gap.", "states": [{"charge": 2, "method": "HSE06", "net_spin_μB": 0, "structure": "One In lies 0.39 Å along the normal and 0.26 Å sideways from a site of Sn, with 5 S at 2.47, 2.55 (×2), 2.58 and 2.63 Å. One N lies 1.94 Å inwards and 0.97 Å sideways from a site of S, with 2 S at 1.75 and 1.77 Å and 1 Sn at 2.06 Å. From it, that site's other neighbours are 1 Sn at 3.05 Å. The two sites are 2.56 Å apart. Of the host's atoms, these have drawn apart: S–Sn from 2.56 to 3.07 Å and S–Sn from 2.56 to 3.09 Å. The sheet bends by 0.3 Å across the cell. The In and the N are 2.97 Å apart.", "Bader_charges_e": ["In +1.41", "N -1.22"], "one_electron_levels_in_the_gap_eV": {"HSE06": ["0.17: filled, 81% on S, 11% on N, 6% on Sn", "2.33: empty, 64% on S, 34% on Sn"], "r²SCAN+rVV10 with spin–orbit coupling": ["0.20 (×2): filled", "1.77 (×2): empty"]}, "charge_correction_eV": 2.41, "nearest_atoms": ["In -0.33 -1.73 -0.48", "N 0.60 1.09 -0.44", "S -0.13 2.36 -1.40", "S 1.40 -0.13 -1.45", "Sn 2.06 1.97 0.72", "S 1.46 -2.48 1.28", "S -2.10 -2.50 1.21", "S -0.27 -3.86 -1.73", "S -2.19 -0.42 -1.70", "Sn -2.39 1.73 -0.50", "S 3.41 2.77 -1.15", "Sn -2.12 -4.69 -0.14", "Sn 1.54 -4.67 -0.12", "S -2.11 3.62 1.26", "S -3.86 0.67 1.21", "Sn -3.96 -1.53 -0.19", "Sn 3.40 -1.52 0.08", "S 3.54 0.50 1.79", "S 1.49 3.97 1.81"], "next_states_found": [{"higher_by_eV": {"HSE06": 0.07}, "net_spin_μB": 0, "structure": "One S lies 0.30 Å beyond the sheet's outer plane of atoms, with 1 N at 1.64 Å, 1 S at 2.05 Å and 1 Sn at 2.66 Å. One In lies 0.21 Å along the normal and 0.29 Å sideways from a site of Sn, with 5 S at 2.47, 2.54, 2.56, 2.58 and 2.61 Å. One N lies 0.33 Å inwards and 1.17 Å sideways from a site of S, with 1 S at 1.64 Å and 2 Sn at 2.16 and 2.23 Å. A site of S is empty, and around it Sn–Sn is 3.77, 3.86 and 4.09 Å, against 3.66 Å in the perfect sheet. Of the host's atoms, these have drawn apart: S–Sn from 2.56 to 3.27 Å. The sheet bends by 0.2 Å across the cell. The In and the N are 3.77 Å apart."}]}, {"charge": 1, "method": "HSE06", "net_spin_μB": 1, "structure": "One S lies 0.28 Å outwards and 1.04 Å sideways from a site of S, with 1 N at 1.64 Å and 2 Sn at 2.67 and 2.87 Å. From it, that site's other neighbours are 1 Sn at 3.84 Å. One In lies 0.22 Å along the normal and 0.25 Å sideways from a site of Sn, with 5 S at 2.49 (×2), 2.53, 2.62 and 2.65 Å. One N lies 0.39 Å inwards and 1.20 Å sideways from a site of S, with 1 S at 1.64 Å and 2 Sn at 2.18 and 2.31 Å. The sheet bends by 0.3 Å across the cell. The In and the N are 3.73 Å apart.", "largest_moments_μB": ["N 0.48", "S 0.27", "S 0.12"], "Bader_charges_e": ["S +0.25", "In +1.39", "N -1.25"], "one_electron_levels_in_the_gap_eV": {"HSE06": ["0.23: up, filled, 81% on S, 10% on N, 9% on Sn", "0.38: down, filled, 77% on S, 13% on N, 9% on Sn", "1.85: down, empty, 54% on S, 31% on N, 15% on Sn"], "r²SCAN+rVV10 with spin–orbit coupling": ["0.04 (×3): filled", "0.22: filled", "0.37: filled", "1.15: empty"]}, "charge_correction_eV": 0.6, "nearest_atoms": ["S -0.71 2.15 1.59", "In 0.35 -2.67 -0.34", "N 0.00 0.83 0.91", "Sn -1.47 0.57 -0.68", "Sn 2.14 0.90 0.06", "S -1.49 -3.42 1.22", "S 0.39 -4.78 -1.64", "S 2.11 -1.20 -1.32", "S 2.12 -3.51 1.42", "S -1.49 -1.52 -1.87", "Sn 0.51 3.95 0.03", "S 0.43 1.96 -1.66", "Sn -3.47 4.03 -0.31", "S 2.37 2.99 1.49", "S -3.15 -0.27 1.06", "Sn -1.47 -5.63 -0.12", "S -1.42 4.91 -1.37", "Sn 2.19 -5.62 -0.01", "S -5.01 2.83 1.25", "S 3.91 -0.25 1.54", "S -3.32 5.92 1.39", "Sn 3.96 -2.40 0.11", "S 0.36 6.00 1.49", "Sn -3.31 -2.48 -0.25", "S -3.30 1.89 -1.71"], "next_states_found": [{"higher_by_eV": {"HSE06": 0.09}, "net_spin_μB": 1, "structure": "One S lies 0.47 Å beyond the sheet's outer plane of atoms, with 1 N at 1.60 Å and 1 Sn at 2.69 Å. One In lies 0.19 Å along the normal and 0.25 Å sideways from a site of Sn, with 5 S at 2.48, 2.51, 2.54, 2.60 and 2.64 Å. One N lies 0.30 Å inwards and 1.07 Å sideways from a site of S, with 1 S at 1.60 Å and 2 Sn at 2.14 and 2.39 Å. A site of S is empty, and around it Sn–Sn is 3.82, 3.91 and 4.07 Å, against 3.66 Å in the perfect sheet. The sheet bends by 0.2 Å across the cell. The In and the N are 3.63 Å apart."}, {"higher_by_eV": {"HSE06": 0.5}, "net_spin_μB": 1, "structure": "One In lies 0.32 Å along the normal and 0.26 Å sideways from a site of Sn, with 5 S at 2.49, 2.55 and 2.59 (×3) Å. One N lies 1.92 Å inwards and 0.97 Å sideways from a site of S, with 2 S at 1.76 and 1.79 Å and 1 Sn at 2.07 Å. From it, that site's other neighbours are 1 Sn at 3.13 Å. The two sites are 2.57 Å apart. Of the host's atoms, these have drawn apart: S–Sn from 2.56 to 3.05 Å and S–Sn from 2.56 to 3.13 Å. The sheet bends by 0.3 Å across the cell. The In and the N are 2.81 Å apart."}]}, {"charge": 0, "method": "HSE06", "net_spin_μB": 0, "structure": "One S lies 0.32 Å outwards and 1.11 Å sideways from a site of S, with 1 N at 1.69 Å and 2 Sn at 2.57 and 2.84 Å. From it, that site's other neighbours are 1 Sn at 3.91 Å. One In lies 0.22 Å along the normal and 0.23 Å sideways from a site of Sn, with 5 S at 2.49 (×2), 2.54 and 2.64 (×2) Å. One N lies 0.36 Å inwards and 1.10 Å sideways from a site of S, with 1 S at 1.69 Å and 2 Sn at 2.10 and 2.22 Å. The sheet bends by 0.3 Å across the cell. The In and the N are 3.64 Å apart.", "Bader_charges_e": ["S +0.04", "In +1.40", "N -1.32"], "one_electron_levels_in_the_gap_eV": {"HSE06": ["0.09: filled, 92% on S, 6% on Sn", "0.63: filled, 73% on S, 16% on N, 11% on Sn", "0.73: filled, 66% on S, 25% on N, 10% on Sn"], "r²SCAN+rVV10 with spin–orbit coupling": ["0.10 (×2): filled", "0.62 (×2): filled", "0.75 (×2): filled"]}, "nearest_atoms": ["S -0.34 1.59 1.62", "In 0.62 -3.21 -0.33", "N 0.29 0.18 0.94", "Sn -1.06 0.06 -0.66", "Sn 2.33 0.34 0.09", "S -1.21 -3.98 1.24", "S 2.39 -1.77 -1.32", "S 0.67 -5.33 -1.63", "S 2.39 -4.07 1.42", "Sn 0.68 3.32 0.02", "S -1.21 -2.06 -1.84", "Sn -3.16 3.47 -0.33", "S 0.74 1.44 -1.77", "S 2.64 2.44 1.51", "S -2.86 -0.82 1.08", "Sn -1.20 -6.17 -0.11", "Sn 2.46 -6.17 -0.01", "S -4.72 2.30 1.26", "S 4.18 -0.82 1.54", "S -3.04 5.37 1.37", "Sn 4.22 -2.94 0.11", "S -1.18 4.42 -1.45", "S 0.61 5.46 1.47", "Sn -3.02 -2.99 -0.23", "S -2.98 1.33 -1.67"], "next_states_found": [{"higher_by_eV": {"HSE06": 0.12}, "net_spin_μB": 0, "structure": "One S lies 0.73 Å beyond the sheet's outer plane of atoms, with 1 S at 2.03 Å and 1 In at 2.49 Å. One In lies 0.30 Å sideways from a site of Sn, with 1 N at 2.08 Å, 4 S at 2.49, 2.51, 2.68 and 2.74 Å and 1 Sn at 3.31 Å. From it, that site's other neighbours are 1 S at 3.36 Å. One N lies 0.80 Å inwards and 0.15 Å sideways from a site of S, with 2 Sn at 2.01 and 2.13 Å and 1 In at 2.08 Å. A site of S is empty, and around it Sn–Sn is 4.19 Å, against 3.66 Å in the perfect sheet. The sheet bends by 0.2 Å across the cell. The In and the N are 2.08 Å apart."}, {"higher_by_eV": {"HSE06": 0.53}, "net_spin_μB": 2, "structure": "One In lies 0.27 Å along the normal and 0.15 Å sideways from a site of Sn, with 5 S at 2.51, 2.56 (×2) and 2.61 (×2) Å. One N lies 0.65 Å inwards and 0.42 Å sideways from a site of S, with 2 Sn at 2.19 Å. The two sites are 2.56 Å apart. The In and the N are 2.89 Å apart."}]}, {"charge": -1, "method": "HSE06", "net_spin_μB": 1, "structure": "One In lies 0.05 Å sideways from a site of Sn, with 1 N at 2.25 Å and 5 S at 2.62 (×2) and 2.65 (×3) Å. One N lies 0.73 Å inwards and 0.06 Å sideways from a site of S, with 2 Sn at 2.16 Å and 1 In at 2.25 Å. The two sites are 2.56 Å apart. The In and the N are 2.26 Å apart.", "largest_moments_μB": ["N 0.80", "S 0.05", "S 0.05"], "Bader_charges_e": ["In +1.50", "N -1.09"], "one_electron_levels_in_the_gap_eV": {"HSE06": ["0.15: up, filled, 86% on S, 6% on N, 5% on Sn", "0.21: up, filled, 92% on S, 5% on Sn", "0.24 (×2): down, filled, 84% on S, 8% on N", "2.50: down, empty, 53% on N, 33% on S, 13% on Sn"], "r²SCAN+rVV10 with spin–orbit coupling": ["0.09: filled", "0.20: filled", "0.24: filled", "0.28 (×2): filled", "1.77: empty"]}, "charge_correction_eV": 0.6, "nearest_atoms": ["In 0.00 -1.07 -0.10", "N 0.00 1.07 0.62", "Sn -1.76 2.02 -0.17", "Sn 1.76 2.02 -0.17", "S 1.86 -2.15 1.40", "S -1.86 -2.15 1.40", "S 0.00 -3.29 -1.51", "S 1.92 -0.05 -1.62", "S -1.92 -0.05 -1.61", "S 0.00 3.20 -1.66", "S 3.58 1.01 1.37", "S -3.58 1.01 1.37", "S -1.78 4.12 1.33", "S 1.78 4.12 1.34", "Sn 1.81 -4.24 -0.03", "Sn -1.81 -4.24 -0.03", "Sn 3.62 -1.11 -0.08", "Sn -3.62 -1.11 -0.08"], "next_states_found": [{"higher_by_eV": {"HSE06": 1.03}, "net_spin_μB": 1, "structure": "One S lies 0.24 Å outwards and 1.08 Å sideways from a site of S, with 1 N at 1.69 Å and 2 Sn at 2.58 and 2.87 Å. From it, that site's other neighbours are 1 Sn at 3.49 Å. One In lies 0.23 Å along the normal and 0.23 Å sideways from a site of Sn, with 5 S at 2.50 (×2), 2.54, 2.61 and 2.63 Å. One N lies 0.41 Å inwards and 1.14 Å sideways from a site of S, with 1 S at 1.69 Å and 2 Sn at 2.10 and 2.23 Å. The sheet bends by 0.3 Å across the cell. The In and the N are 3.66 Å apart."}]}, {"charge": -2, "method": "HSE06", "net_spin_μB": 0, "structure": "One In lies 0.17 Å sideways from a site of Sn, with 1 N at 2.16 Å, 5 S at 2.66 (×2), 2.69 (×2) and 2.72 Å and 2 Sn at 3.34 Å. One N lies 0.63 Å inwards and 0.07 Å sideways from a site of S, with 2 Sn at 2.06 Å and 1 In at 2.16 Å. The two sites are 2.57 Å apart. The In and the N are 2.17 Å apart.", "Bader_charges_e": ["In +1.51", "N -1.46"], "one_electron_levels_in_the_gap_eV": {"HSE06": ["0.14 (×2): filled, 92% on S, 8% on Sn", "0.18: filled, 89% on S, 8% on Sn", "0.24: filled, 77% on S, 15% on N, 8% on Sn", "0.37: filled, 92% on S", "0.46: filled, 72% on S, 20% on N, 5% on Sn", "0.87: filled, 60% on N, 33% on S"], "r²SCAN+rVV10 with spin–orbit coupling": ["0.15 (×4): filled", "0.20 (×2): filled", "0.27 (×2): filled", "0.43 (×2): filled", "0.53 (×2): filled", "1.07 (×2): filled"]}, "charge_correction_eV": 2.44, "nearest_atoms": ["In 0.00 -1.01 -0.07", "N 0.00 1.01 0.71", "Sn -1.66 1.89 -0.14", "Sn 1.66 1.89 -0.14", "S 1.87 -2.21 1.39", "S -1.87 -2.21 1.39", "S 0.00 -3.32 -1.50", "S 1.98 -0.14 -1.67", "S -1.98 -0.14 -1.67", "S 0.00 3.18 -1.70", "Sn 1.80 -4.28 -0.04", "Sn -1.80 -4.28 -0.04", "S 3.59 0.93 1.37", "S -3.59 0.93 1.37", "S -1.78 4.07 1.33", "S 1.78 4.07 1.33", "Sn 3.61 -1.16 -0.10", "Sn -3.61 -1.16 -0.10"]}], "lowest_neutral_shapes_of_the_search": [{"method": "r²SCAN+rVV10, roughly, in the small cell", "above_the_lowest_eV": 0.0, "net_spin_μB": 0, "structure": "One S lies 0.34 Å outwards and 1.14 Å sideways from a site of S, with 1 N at 1.71 Å and 2 Sn at 2.59 and 2.83 Å. From it, that site's other neighbours are 1 Sn at 3.95 Å. One In lies 0.17 Å along the normal and 0.21 Å sideways from a site of Sn, with 5 S at 2.50 (×2), 2.54 and 2.65 (×2) Å. One N lies 0.35 Å inwards and 1.05 Å sideways from a site of S, with 1 S at 1.71 Å and 2 Sn at 2.11 and 2.23 Å. The In and the N are 3.56 Å apart."}, {"method": "r²SCAN+rVV10, roughly, in the small cell", "above_the_lowest_eV": 0.13, "net_spin_μB": 0, "structure": "One In lies 0.35 Å along the normal and 0.26 Å sideways from a site of Sn, with 1 N at 2.12 Å, 5 S at 2.58, 2.60, 2.67, 2.69 and 2.96 Å and 1 Sn at 3.32 Å. One N lies 0.56 Å inwards and 0.20 Å sideways from a site of S, with 2 Sn at 2.03 and 2.11 Å and 1 In at 2.12 Å. The two sites are 2.57 Å apart. Of the host's atoms, these have drawn together: S–S from 3.66 to 2.10 Å. Of the host's atoms, these have drawn apart: S–Sn from 2.57 to 3.63 Å and S–Sn from 2.57 to 3.77 Å. The In and the N are 2.11 Å apart."}], "the_same_neutral_atoms_as_another_defect": {"lower_by_eV": {"HSE06": 0.6, "r²SCAN+rVV10": 0.57}, "method": "HSE06", "net_spin_μB": 0, "structure": "One In lies 0.33 Å along the normal and 0.25 Å sideways from a site of Sn, with 5 S at 2.48, 2.55 (×2) and 2.62 (×2) Å. One N lies 2.25 Å inwards and 1.22 Å sideways from a site of S, with 1 S at 1.69 Å and 2 Sn at 2.10 Å. The two sites are 2.56 Å apart. Of the host's atoms, these have drawn apart: S–Sn from 2.56 to 3.02 Å (×2). The sheet bends by 0.2 Å across the cell. The In and the N are 3.62 Å apart."}, "run_times": ["r²SCAN+rVV10 single point in our DFT code (36 atoms): 12 s on 4 vCPUs (AMD EPYC).", "r²SCAN+rVV10 rough relaxations of the search, up to eight in turn, in our DFT code, 16 runs (36 atoms): 133 to 813 s each on 4 vCPUs (AMD EPYC 9755).", "relaxations with a learned potential, and not DFT (36 atoms): 3 s on one shared H100.", "r²SCAN+rVV10 single point in our DFT code, 7 runs (108 atoms): 35 to 181 s each on 16 vCPUs (AMD EPYC, AMD EPYC 9755).", "r²SCAN+rVV10 relaxation in our DFT code, 12 runs (108 atoms): 145 to 733 s each on 16 vCPUs (AMD EPYC 9755).", "HSE06 single point in our DFT code (108 atoms): 15 s on one H200.", "HSE06 relaxation in our DFT code, 19 runs (108 atoms): 15 to 46 s each on one H100.", "r²SCAN+rVV10 search for a lower electronic state in our DFT code, 8 runs (108 atoms): 248 to 419 s each on 16 vCPUs (AMD EPYC 9755).", "HSE06 search for a lower electronic state in our DFT code, 8 runs (108 atoms): 39 to 47 s each on one H100.", "screened hybrid single point in our DFT code (108 atoms): 28 s on one H200.", "screened hybrid single point with a search for a lower electronic state in our DFT code, 5 runs (108 atoms): 44 to 132 s each on one H100.", "rev-vdW-DF2 single point in our DFT code (108 atoms): 37 s on 16 vCPUs (AMD EPYC).", "rev-vdW-DF2 relaxation with a search for a lower electronic state in our DFT code, 5 runs (108 atoms): 164 to 454 s each on 16 vCPUs (AMD EPYC 9755).", "r²SCAN+rVV10 spin–orbit single point in our DFT code (108 atoms): 14 s on one H200.", "r²SCAN+rVV10 spin–orbit single point with a search for a lower electronic state in our DFT code, 5 runs (108 atoms): 13 to 34 s each on one H100."]}